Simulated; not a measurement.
{"formula": "Li3VO4", "space_group": "Pmn2_1", "property": "orbital make-up of the electronic states", "method": {"name": "r²SCAN, with Löwdin's projections of the states", "program": "our DFT code", "known_error": "In our tests on 61 crystals, our DFT code and VASP agreed within 0.05 eV on a centre and 1 point on a share nine times in ten, but another choice of orbitals often changes a share by 10 to 60% of itself, and typically moves a centre by 0.1 eV, or by 0.3 for an early metal's d and 0.7 for a metal's p."}, "notes": ["Our DFT code projects the states on free atoms' orbitals, made orthogonal by Löwdin's method, and our own script averages over energy, so counts and shares are approximate.", "A shell's centre is the mean energy of the middle 80% of its filled states, over all its element's atoms, and its marks are the means around their 10% and 90% points. Its count includes its share of the bonds, so a formally empty shell has one too.", "What a shell has below the lowest energy that is counted, as in the 2s bands of N, O and F, is left out, so its count can be short.", "Energies are from the valence-band top, and states are counted down to −12 eV. A shell may have gaps between its marks, so its centre is a mean and needn't be a level. Weight in a distant band can pull a mark far out, and the centre too.", "The shares of the highest filled and the lowest empty state are means over any states that are degenerate with them. Those within 0.3 eV can differ, since a flatter band nearby can outweigh that state.", "The rest of the states lies in shells that aren't named, such as most elements' outer s, or in no orbital, as between the atoms. Most metals' empty p shells aren't projected on, so their neighbours' counts and shares take in part of that weight.", "The remaining notes are on the crystal's structure and ground state.", "In a chromate or an alkali metal's vanadate, the gap in r²SCAN can be too wide, as four were by 15 to 23% in our tests."], "values": {"filled_shells": {"V 3d": {"electrons_per_atom": 2.9, "centre_eV": -2.63, "lower_mark_eV": -3.2, "upper_mark_eV": -1.8}, "O 2p": {"electrons_per_atom": 5.0, "centre_eV": -1.5, "lower_mark_eV": -3.0, "upper_mark_eV": -0.2}}, "shares_within_0.3_eV_of_the_valence_band_top_percent": {"O 2p": 98, "the rest": 2}, "shares_within_0.3_eV_of_the_conduction_band_bottom_percent": {"V 3d": 69, "O 2p": 26, "the rest": 4}, "shares_of_the_highest_filled_state_percent": {"O 2p": 99, "the rest": 1}, "shares_of_the_lowest_empty_state_percent": {"V 3d": 70, "O 2p": 23, "the rest": 7}}, "structure": {"cell": {"a": 6.286, "b": 5.413, "c": 4.923}, "sites": [["Li", "2a", 0, 0.1675, 0], ["Li", "4b", 0.2475, 0.3322, 0.4996], ["V", "2a", 0, 0.8303, 0.4907], ["O", "2a", 0, 0.1313, 0.5988], ["O", "2a", 0, 0.8274, 0.1436], ["O", "4b", 0.2247, 0.6802, 0.6005]], "relaxed_in": "r²SCAN", "starting_structure": "a measured one from the Crystallography Open Database"}, "ground_state": {"method": "r²SCAN", "program": "our DFT code", "energy_above_hull_meV_per_atom": 0, "magnetic_order": "none"}, "run_times": {"this_property": ["Our DFT code, r²SCAN single point with density of states (16 atoms, 100 k-points, 990-point k-mesh for the density of states): 24 s on 16 vCPUs (AMD EPYC)."]}}